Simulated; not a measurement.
{"material": "amorphous Si₆₇Al₂₃Zr₁₀ oxynitride with 25% N", "family": "silicate glasses and oxynitrides", "design": {"base": "Si", "second": "Zr", "second_percent": 10, "third": "Al", "third_percent": 23, "fourth": null, "fourth_percent": 0, "nitrogen": 25}, "nominal_atomic_percent": {"Al": 8.6, "N": 15.66, "O": 46.97, "Si": 25.04, "Zr": 3.74}, "method": "One cell of this glass, which learned potentials quenched from the melt and DFT then relaxed. One cell's values scatter about the glass's. Springs kept the hot anions from pairing. So fast a quench leaves more disorder than a real glass has, and the composition may really crystallise or unmix. VASP then calculated the cells in r²SCAN+rVV10 at one k-point, without spin. A cell counts as relaxed if no force is over 0.15 eV/Å. A learned potential proposes how the ions follow a strain or a field, and directions in which it slides are pinned. That can leave one cell's modulus a fifth too high. The moduli are Voigt's averages, an upper bound. Neighbours are counted within 1.32 times the cation's usual distance to its three nearest anions, and their means are over the cations. The mean bond length averages each kind of bond's median. The formation energy is from the elements' crystals and molecules, whose runs had their own cutoff and k-meshes, with no correction. The electrons' responses are plain r²SCAN's. The spectrum is of independent electrons on a finer mesh, with the empty bands raised by HSE06's shift. Tauc's line is fitted where α is 30,000 to 200,000 per cm, and no gap is given where it ends well below the cells' lowest transitions. The index is at 633 nm, from ε∞ in a finite field, with that spectrum's dispersion.", "check_against_measurements": {"summary": "Against measurements on dense films and bulk glasses of oxides and oxynitrides, this method's mean error, and its root-mean-square error in a change, were: density 1% low and 5% (45 cases); Young's modulus 18% low and 21% (29 cases); index 1% high and 3% (34 cases); dielectric constant κ 3% low and 37% (76 cases); Tauc gap 13% low and 23% (31 cases, and 1 with no value). Over amorphous materials of all sorts, they were 1% high and 2% for 50 bond lengths, and 1% high and 13% for 53 coordination numbers. No formation energy or thermal conductivity was compared.", "properties": {"density": {"bar": "met", "least_change_taken_as_resolved": "12%"}, "Young's modulus": {"bar": "missed, with an error in a change of 21% (23% among films), against a bar of 11% and 64% for predicting no change", "least_change_taken_as_resolved": "26%"}, "refractive index": {"bar": "missed, with an error in a change of 4.1% among films, against a bar of 3.5% and 19% for predicting no change", "least_change_taken_as_resolved": "7%"}, "dielectric constant κ": {"bar": "missed, with an error in a change of 37% (45% among films), against a bar of 15% and 90% for predicting no change", "least_change_taken_as_resolved": "57%"}, "Tauc gap": {"bar": "missed, with an error in a change of 23%, against a bar of 9% and 39% for predicting no change", "least_change_taken_as_resolved": "26%"}, "mean bond length": {"bar": "missed, with an error in a change of 2.7% among films, against a bar of 2% and 22% for predicting no change", "least_change_taken_as_resolved": "4%"}, "mean coordination number": {"bar": "missed, with an error in a change of 13% (15% among films), against a bar of 10% and 69% for predicting no change", "least_change_taken_as_resolved": "17%"}}}, "atoms_in_the_cell": {"Al": 8, "N": 16, "O": 48, "Si": 26, "Zr": 4}, "density_g_per_cm3": 2.939, "youngs_modulus_gpa": 108.218, "mean_coordination": 4.263, "mean_bond_length_angstrom": 1.773, "formation_energy_ev_per_atom": -2.533, "bulk_modulus_gpa": 79.643, "shear_modulus_gpa": 42.487, "failures": [], "structure_from_the_learned_potential": {"cubic_cell_side_angstrom": 10.934, "positions_angstrom": {"Al": [[6.453, 3.045, 2.678], [6.944, 2.69, 8.322], [2.729, 2.411, 6.646], [1.903, 10.286, 2.346], [2.829, 8.176, 0.608], [1.771, 7.434, 9.026], [2.283, 4.246, 9.831], [4.11, 0.979, 9.037]], "N": [[8.107, 10.78, 5.282], [1.567, 4.347, 0.618], [0.255, 2.64, 9.918], [6.761, 6.473, 6.018], [8.179, 3.954, 3.003], [2.348, 4.783, 3.526], [8.229, 9.731, 7.525], [4.206, 4.766, 9.961], [2.438, 1.026, 3.013], [6.648, 4.044, 1.008], [5.717, 6.509, 0.014], [0.273, 9.842, 1.468], [10.522, 6.786, 7.209], [6.077, 4.279, 7.838], [4.658, 2.919, 3.138], [4.915, 0.525, 1.751]], "O": [[10.756, 10.441, 6.491], [2.752, 1.57, 10.053], [5.086, 5.266, 4.243], [10.915, 6.359, 4.583], [1.526, 5.621, 8.776], [3.091, 3.447, 8.168], [9.598, 4.128, 0.59], [4.947, 7.861, 4.326], [3.345, 7.401, 9.881], [9.409, 1.95, 4.375], [7.905, 6.425, 8.207], [1.192, 4.744, 6.211], [5.282, 2.32, 9.117], [2.402, 7.306, 5.088], [9.987, 1.811, 7.5], [8.386, 2.847, 9.242], [10.909, 3.825, 3.996], [4.077, 4.987, 1.596], [8.949, 4.467, 5.554], [1.71, 8.384, 7.636], [4.563, 0.679, 4.594], [6.779, 8.712, 10.033], [2.733, 10.002, 0.743], [6.957, 1.58, 3.47], [3.534, 3.429, 5.537], [7.411, 6.848, 3.743], [4.674, 10.614, 9.966], [3.307, 9.598, 5.648], [1.213, 8.25, 10.47], [1.446, 1.168, 7.997], [9.425, 8.342, 2.826], [8.476, 6.228, 1.417], [2.813, 9.021, 3.139], [0.089, 2.249, 1.738], [5.191, 6.741, 8.185], [10.286, 4.308, 8.123], [9.699, 8.852, 10.238], [4.689, 8.762, 0.8], [1.21, 1.775, 5.726], [0.168, 10.495, 3.834], [2.324, 6.821, 1.546], [5.665, 10.169, 6.578], [9.621, 8.45, 5.456], [0.507, 10.794, 9.927], [6.992, 1.372, 7.26], [3.793, 0.944, 7.159], [7.079, 8.398, 1.683], [8.855, 10.9, 2.658]], "Si": [[4.632, 6.459, 9.652], [8.264, 4.591, 1.443], [8.243, 0.816, 3.897], [9.252, 3.608, 4.217], [4.675, 3.778, 8.626], [5.306, 4.933, 0.579], [4.353, 10.467, 0.623], [4.179, 1.266, 3.05], [3.419, 8.411, 4.484], [9.225, 9.851, 6.137], [10.082, 9.838, 2.684], [1.238, 1.248, 9.641], [9.892, 2.888, 8.751], [6.471, 5.914, 7.545], [0.148, 9.461, 10.797], [4.329, 10.82, 5.937], [7.13, 10.829, 6.715], [5.948, 6.595, 4.569], [2.474, 5.25, 1.827], [6.13, 8.098, 0.44], [0.972, 5.06, 4.566], [8.152, 7.454, 2.416], [0.295, 1.022, 6.863], [0.124, 3.385, 0.607], [0.392, 5.358, 7.522], [3.922, 4.078, 4.106]], "Zr": [[8.907, 6.435, 5.834], [0.774, 8.064, 5.967], [8.332, 8.302, 8.965], [0.68, 1.662, 3.55]]}}, "structure_relaxed_by_dft": {"cubic_cell_side_angstrom": 10.917, "positions_angstrom": {"Al": [[6.451, 3.045, 2.673], [6.919, 2.68, 8.306], [2.703, 2.408, 6.647], [1.911, 10.277, 2.338], [2.815, 8.163, 0.605], [1.772, 7.437, 9.006], [2.28, 4.252, 9.81], [4.105, 0.974, 9.022]], "N": [[8.079, 10.747, 5.272], [1.572, 4.329, 0.614], [0.236, 2.622, 9.907], [6.755, 6.499, 6.009], [8.176, 3.946, 3.004], [2.346, 4.769, 3.53], [8.219, 9.708, 7.519], [4.206, 4.762, 9.945], [2.44, 1.03, 3.012], [6.641, 4.031, 1.012], [5.722, 6.499, 0.018], [0.282, 9.844, 1.463], [10.515, 6.799, 7.226], [6.057, 4.268, 7.802], [4.659, 2.918, 3.142], [4.905, 0.529, 1.738]], "O": [[10.736, 10.43, 6.483], [2.747, 1.563, 10.035], [5.073, 5.272, 4.245], [10.89, 6.346, 4.59], [1.536, 5.626, 8.766], [3.071, 3.449, 8.16], [9.591, 4.127, 0.588], [4.949, 7.87, 4.311], [3.342, 7.393, 9.872], [9.38, 1.94, 4.398], [7.914, 6.381, 8.173], [1.19, 4.737, 6.214], [5.267, 2.321, 9.105], [2.402, 7.292, 5.075], [9.949, 1.813, 7.49], [8.35, 2.857, 9.236], [10.893, 3.81, 4.0], [4.074, 4.967, 1.595], [8.932, 4.451, 5.57], [1.717, 8.404, 7.622], [4.573, 0.675, 4.585], [6.771, 8.686, 9.99], [2.725, 9.992, 0.725], [6.945, 1.571, 3.442], [3.527, 3.421, 5.543], [7.391, 6.831, 3.718], [4.676, 10.584, 9.936], [3.288, 9.591, 5.631], [1.21, 8.233, 10.456], [1.437, 1.202, 7.97], [9.427, 8.317, 2.82], [8.464, 6.217, 1.406], [2.815, 9.006, 3.119], [0.084, 2.241, 1.74], [5.188, 6.735, 8.174], [10.271, 4.309, 8.126], [9.673, 8.838, 10.24], [4.684, 8.749, 0.803], [1.193, 1.787, 5.707], [0.196, 10.449, 3.845], [2.323, 6.81, 1.554], [5.645, 10.131, 6.575], [9.607, 8.432, 5.445], [0.509, 10.764, 9.877], [6.962, 1.361, 7.247], [3.782, 0.944, 7.148], [7.084, 8.401, 1.67], [8.864, 10.879, 2.667]], "Si": [[4.63, 6.455, 9.642], [8.257, 4.576, 1.442], [8.222, 0.806, 3.896], [9.238, 3.598, 4.227], [4.661, 3.777, 8.603], [5.304, 4.924, 0.581], [4.344, 10.448, 0.611], [4.182, 1.267, 3.043], [3.416, 8.403, 4.469], [9.205, 9.83, 6.128], [10.089, 9.812, 2.688], [1.231, 1.246, 9.62], [9.859, 2.89, 8.746], [6.46, 5.903, 7.521], [0.149, 9.449, 10.776], [4.321, 10.804, 5.931], [7.111, 10.797, 6.716], [5.943, 6.599, 4.56], [2.469, 5.235, 1.828], [6.13, 8.093, 0.429], [0.972, 5.049, 4.57], [8.145, 7.443, 2.405], [0.276, 1.036, 6.844], [0.127, 3.377, 0.604], [0.391, 5.361, 7.526], [3.921, 4.073, 4.113]], "Zr": [[8.895, 6.425, 5.845], [0.782, 8.075, 5.954], [8.337, 8.263, 8.945], [0.679, 1.651, 3.544]]}}, "run_times": ["melt and quench on the learned potential PET-MAD-S 1.6 (with VASP's single points, to correct its pressure), 6 runs (96 to 102 atoms): 2,945 to 8,574 s each on 4 vCPUs (Intel Xeon).", "r²SCAN+rVV10 relaxation in VASP, 6 runs (96 to 102 atoms): 221 to 475 s each on 16 vCPUs (AMD EPYC).", "r²SCAN response to a field in VASP, 4 runs (99 atoms): 1,698 to 2,123 s each on 16 vCPUs (AMD EPYC).", "r²SCAN+rVV10 force constants in VASP, 4 runs (99 atoms): 383 to 577 s each on 16 vCPUs (AMD EPYC).", "r²SCAN+rVV10 elastic constants in VASP, 6 runs (96 to 102 atoms): 734 to 3,892 s each on 16 vCPUs (AMD EPYC, Intel Xeon).", "HSE06 levels in VASP, 4 runs (99 atoms): 117 to 168 s each on 16 vCPUs (AMD EPYC, Intel Xeon).", "r²SCAN optical spectrum in VASP, 4 runs (99 atoms): 406 to 756 s each on 16 vCPUs (AMD EPYC).", "r²SCAN response to a field in VASP (again, by damped steps, as the Born charges had missed their sum rule) (99 atoms): 1,670 s on 16 vCPUs (AMD EPYC)."]}